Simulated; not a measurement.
{"formula": "Ce4Pu3O12", "space_group": "P-1", "property": "Bader charges", "method": {"name": "r²SCAN+U (U = 1 eV on Ce and 1 eV on Pu), with Bader's analysis of the density", "program": "our DFT code", "known_error": "In our tests on over 100 crystals, our DFT code's and VASP's mean charges of an element differed by 0.01 e in the median, and by about 0.3 e at most, in perchlorates, where our DFT code's match a calculation with all the electrons."}, "notes": ["Sites are numbered by element in the order of the structure's list, and are given only where an element's atoms differ by 0.05 e or more.", "A Bader charge is not an oxidation state: in a salt it's usually smaller, and in an alloy it also counts how the atoms share the space.", "Our own script averages the atoms' charges, and gives any maximum of the density on a bond between two like atoms of a non-metal or metalloid to those atoms.", "Electrons between the atoms, as in an electride, count as an atom's unless the density has a maximum there.", "The values leave out spin–orbit coupling.", "The remaining notes are on the crystal's structure and ground state.", "r²SCAN+U can choose the wrong magnetic order, or give one to a crystal that really has none."], "caution": "The crystal's structure or ground state is in some doubt; see the notes after the results.", "values": {"mean_charges_e": {"Ce": 2.22, "Pu": 2.34, "O": -1.33}, "charges_of_unlike_sites_e": {"Pu1": 2.38, "Pu2": 2.32}, "mean_basin_volumes_Å3": {"Ce": 17.3, "Pu": 17.3, "O": 14.5}}, "structure": {"cell": {"a": 6.744, "b": 6.766, "c": 6.76, "alpha": 99.26, "beta": 99.22, "gamma": 99.58}, "sites": [["Ce", "2i", 0.1395, 0.3016, 0.6022], ["Ce", "2i", 0.2993, 0.6034, 0.1383], ["Pu", "1a", 0, 0, 0], ["Pu", "2i", 0.3979, 0.8626, 0.6988], ["O", "2i", 0.0659, 0.3168, 0.9343], ["O", "2i", 0.0654, 0.9298, 0.6863], ["O", "2i", 0.1815, 0.5907, 0.4397], ["O", "2i", 0.3215, 0.9378, 0.0694], ["O", "2i", 0.418, 0.5718, 0.8206], ["O", "2i", 0.4354, 0.1718, 0.5829]], "relaxed_in": "r²SCAN+U (U = 1 eV on Ce and 1 eV on Pu)", "starting_structure": "a guess, made by putting other elements into another crystal's structure, and relaxing or resizing it with learned potentials"}, "ground_state": {"method": "r²SCAN+U", "program": "our DFT code", "energy_above_hull_meV_per_atom": 0, "magnetic_order": "antiferromagnetic", "kind_of_order_is_decided_in_this_method": false}, "notes_on_the_results": {"notes": ["The remaining notes are on the crystal's structure and ground state.", "The ground state's moments on plutonium are the spins alone, without the orbital moments that spin–orbit coupling brings. The real moments on plutonium, and their order, may be quite different, or they may vanish.", "The magnetic order is undecided, since the lowest states are too close to rank with confidence.", "The crystal comes out as a metal with its U, which suits insulators: a U favours moments, and an order of charges or orbitals that would open a gap can be missed."]}, "run_times": {"this_property": ["Our DFT code, r²SCAN+U single point with Bader charges, with its SCF unconverged (38 atoms, 180 k-points, spin-polarised): 12 min on 32 vCPUs (AMD EPYC).", "Our DFT code, r²SCAN+U single point with Bader charges (38 atoms, 180 k-points, spin-polarised): 78 min on 32 vCPUs (Intel Xeon).", "Together these used 48 vCPU-hours."]}}